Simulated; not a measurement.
{"formula": "Sr2Pt4GaSb3", "space_group": "P-4m2", "property": "Bader charges", "method": {"name": "r²SCAN, with Bader's analysis of the density", "program": "our DFT code", "known_error": "In our tests on over 100 crystals, our DFT code's and VASP's mean charges of an element differed by 0.01 e in the median, and by about 0.3 e at most, in perchlorates, where our DFT code's match a calculation with all the electrons."}, "notes": ["Sites are numbered by element in the order of the structure's list, and are given only where an element's atoms differ by 0.05 e or more.", "A Bader charge is not an oxidation state: in a salt it's usually smaller, and in an alloy it also counts how the atoms share the space.", "Our own script averages the atoms' charges, and gives any maximum of the density on a bond between two like atoms of a non-metal or metalloid to those atoms.", "Electrons between the atoms, as in an electride, count as an atom's unless the density has a maximum there.", "The values leave out spin–orbit coupling."], "structure": {"cell": {"a": 4.604, "c": 10.556}, "sites": [["Sr", "2g", 0, 0.5, 0.2496], ["Pt", "1a", 0, 0, 0], ["Pt", "1b", 0.5, 0.5, 0], ["Pt", "2g", 0, 0.5, 0.6188], ["Ga", "1c", 0.5, 0.5, 0.5], ["Sb", "1d", 0, 0, 0.5], ["Sb", "2g", 0, 0.5, 0.8698]], "relaxed_in": "r²SCAN", "starting_structure": "a calculated one from the Alexandria database"}, "values": {"mean_charges_e": {"Sr": 1.44, "Pt": -1.1, "Ga": 0.47, "Sb": 0.35}, "charges_of_unlike_sites_e": {"Pt1": -0.9, "Pt2": -0.9, "Pt3": -1.3}, "mean_basin_volumes_Å3": {"Sr": 18.8, "Pt": 25.6, "Ga": 16.3, "Sb": 22.5}}, "ground_state": {"method": "r²SCAN", "program": "our DFT code", "energy_above_hull_meV_per_atom": 28, "magnetic_order": "none"}, "run_times": {"this_property": ["Our DFT code, r²SCAN single point with Bader charges (10 atoms, 384 k-points): 39 s on 4 vCPUs (AMD EPYC)."]}}